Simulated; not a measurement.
{"formula": "Sr2FeGaO5", "space_group": "Cmc2_1", "property": "magnetic ground state among collinear orders", "method": {"name": "r²SCAN+U (U = 2.5 eV on Fe)", "program": "dft", "known_error": "On oxides and halides with a U in our tests, it told rightly whether a magnet has a net moment or is an antiferromagnet in 158 of 184, missed measured ordered moments by 0.3 μB on average, and gave an order to 10 of 11 that really have none. Its competing phases and elements may have used any of our builds. Put on one zero, their energies agreed within 0.13 meV per atom in nine of ten, but about one magnetic run in fifty ended in another state."}, "notes": ["The moments are spins alone, and a site's is that within a sphere whose radius is about 0.4 of its atom's shortest bond.", "A label such as O4 counts that element's sites, in the structure's order.", "In our tests on oxides, the gap in r²SCAN with a U missed measured ones by 0.5 eV on average, and was about as often too wide as too narrow."], "caution": "Some of these results are doubtful; see the notes after them.", "structure": {"cell": {"a": 3.233, "b": 14.272, "c": 10.26}, "sites": [["Sr", "4a", 0, 0.1103, 0], ["Sr", "4a", 0, 0.1336, 0.3745], ["Fe", "4a", 0, 0.2206, 0.6579], ["Ga", "4a", 0, 0.4431, 0.2305], ["O", "4a", 0, 0.0518, 0.6397], ["O", "4a", 0, 0.2866, 0.0359], ["O", "4a", 0, 0.3159, 0.29], ["O", "4a", 0, 0.3504, 0.6803], ["O", "4a", 0, 0.4995, 0.8883]], "relaxed_in": "r²SCAN+U (U = 2.5 eV on Fe)", "starting_structure": "a calculated one from the Alexandria database"}, "values": {"magnetic_order": "antiferromagnetic", "kind_of_order_is_decided_in_this_method": true, "net_moment_μB_per_formula_unit": 0.0, "site_moments_μB": {"Fe": [3.79, -3.79], "O4": [0.22, -0.22]}, "list_of_orders": [{"order": "the ground state's order (spins opposed in all of the Fe–Fe pairs at 3.23 Å, half at 5.45 Å and half at 7.33 Å)", "energy_meV_per_magnetic_atom": -10.9}, {"order": "spins opposed in half of the Fe–Fe pairs at 3.23 Å, 3/4 at 5.45 Å and 3/4 at 7.33 Å", "energy_meV_per_magnetic_atom": -7.6}, {"order": "spins opposed in none of the Fe–Fe pairs at 3.23 Å, all at 5.45 Å and all at 7.33 Å", "energy_meV_per_magnetic_atom": -2.6}, {"order": "spins opposed in none of the Fe–Fe pairs at 3.23 Å, half at 5.45 Å and all at 7.33 Å", "energy_meV_per_magnetic_atom": -1.8}, {"order": "parallel spins", "energy_meV_per_magnetic_atom": 0}]}, "ground_state": {"method": "r²SCAN+U", "program": "dft", "energy_above_hull_meV_per_atom": 74}, "notes_on_the_results": {"notes": ["By their coarse meshes of k-points, the list's energies can be several meV off.", "Spins are opposed in all of the Fe–Fe pairs at 3.23 Å. The spins form (110) layers 1.4 to 1.8 Å apart, two up and two down.", "This is the lowest state found from nine collinear starts. The list's distances and energies, per Fe, are from rougher runs with fewer k-points, on the structure relaxed from parallel spins. With the two compared states relaxed and with the full k-points, this state lies 13.5 meV per Fe below parallel spins. The list leaves out further states, from −1.7 up."]}}